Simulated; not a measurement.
{"molecule": "Ga(C5Me5)Me", "what": "The cross section and rate for the ionisation of methyl(pentamethylcyclopentadienyl)gallium by electrons, with its polarisability, in the gas", "formula": "C11H18Ga", "ligands": {"C5Me5": "pentamethylcyclopentadienyl", "Me": "methyl"}, "about": "Each species is calculated as one molecule in vacuum, in its lowest form found. Molecules are chosen to fill series, and some have never been made.", "series": ["The ions of M(C5Me5)Me, in the gas", "The ions of GaMeX, in the gas", "The ions of Ga(C5Me5)Meₙ, in the gas"], "method": {"structure": "The lowest form found of the neutral, a doublet, from starts that the learned potential OrbMol-v2 proposed. It was relaxed in ωB97X-D3(BJ), in PySCF.", "cross_section": "The binary-encounter-Bethe (BEB) model of Kim and Rudd (Phys. Rev. A 50, 3954), a formula with no fitted constant, on the binding and kinetic energies of Hartree–Fock orbitals from PySCF 2.15.1. Those are in def2-TZVP. The level with the largest share (97%) of the orbital that ωB97X-D3(BJ)'s ion lacks is moved to ωB97M-V's vertical ionisation energy, as is any that lies above that, and the others keep Hartree–Fock's energies, which are often too deep. The rates depend strongly on those levels, so they're rougher than the peak. It's the total over all the ions that a collision gives, but leaves out excitation followed by autoionisation. Orbitals of like energies are listed together. Atoms beyond Ne have that basis uncontracted, and SBKJC core potentials, after Huo and Kim (Chem. Phys. Lett. 319, 576). Ionisation from those cores is left out.", "on_G₀W₀'s_levels": "The same sum, on ωB97X-D3(BJ)'s orbitals in that basis, with their binding energies from PySCF's G₀W₀ (density-fitted, by analytic continuation), and with no level moved. Each estimates a band of the photoelectron spectrum, without spin–orbit coupling, though beyond about 20 eV a real band often breaks up into satellites. Levels that DFT puts deeper than 40 eV only keep DFT's energies, and are marked so. A level's make-up is Löwdin's, in the free atoms' orbitals. Each spin has levels of its own, which only roughly stand for the ion's multiplets.", "dipole_and_polarisability": "ωB97M-V without its VV10 term, in PySCF, with all electrons in x2c-TZVPPall and diffuse functions. The polarisability is the electronic part alone, from the dipole in small static fields."}, "checks_against_measurements": ["On 13 measured peak cross sections of main-group molecules (etchants, CO2 and halides of Si, Ga, Ge and Sn), BEB on Hartree–Fock's levels is off by a mean of 1.54 Å² (20.6%), and it misses the limits that were set beforehand (20% in values, 50% in their differences, and 85% of those with the right sign). Its mean signed error is -9.8%, and its largest is 3.71 Å². Its differences between related molecules are 38% off, and 10 of the 11 that are clearly not zero have the right sign. On those 13, BEB on G₀W₀'s levels is off by 22.7%, and misses the limits too. On 7 more (alcohols, oxides of nitrogen and C2H2), which are too few to judge, the two are off by 12.5% and 20.6%, or 16.1% and 19.5% with a rough value for SiMe4.", "The rates, and the cross sections away from the peak, aren't checked.", "On 240 measured photoelectron bands up to 20 eV, of 50 small closed-shell molecules with no metal (matched in order), G₀W₀ is off by a mean of 0.24 eV (1.6%) and at most 1.0 eV, which passes the limit of 3% that was set beforehand. On 58 measured first bands of closed shells, many with heavy atoms, G₀W₀ is off by a mean of 0.15 eV (1.3%) and at most 0.5 eV, which passes the limit of 3% that was set beforehand. Radicals' aren't checked.", "On 16 measured polarisabilities (of hydrides, halides, three metallocenes and OsO4), ωB97M-V is off by a mean of 0.31 Å³ (3.6%), which passes the limit of 6% that was set beforehand, as do its trends. It had no case like this one, so this counts as unchecked."], "vertical_ionisation_energy_eV": {"ωB97M-V": 5.93, "PBE0-D3(BJ)": 5.85, "r²SCAN-D4": 5.89, "B2GP-PLYP-D3(BJ)": 5.8}, "Hartree–Fock_orbitals_[binding_eV,kinetic_eV,electrons]": [[6.4, 32.5, 1, "moved to the ionisation energy"], [7.6, 32.0, 1], [8.0, 31.1, 1], [8.1, 32.0, 1], [8.6, 28.1, 1], [10.3, 27.6, 1], [11.9, 30.2, 1], [12.8, 38.4, 4], [13.7, 28.9, 1], [13.8, 38.3, 4], [14.2, 27.4, 5], [14.5, 26.6, 2], [14.9, 27.2, 7], [15.1, 25.9, 1], [15.6, 24.6, 4], [15.9, 30.3, 4], [16.9, 30.6, 2], [17.2, 24.0, 2], [18.9, 34.5, 4], [22.8, 41.6, 4], [24.2, 34.6, 1], [24.9, 37.7, 1], [26.2, 36.2, 6], [28.3, 41.5, 4], [31.0, 342.3, 10], [32.3, 68.9, 2], [122.2, 166.7, 6], [178.2, 88.6, 2], [305.4, 435.9, 22]], "BEB_cross_section_Å²": {"8 eV": 0.518, "10 eV": 1.76, "12 eV": 3.04, "15 eV": 5.37, "20 eV": 11.8, "30 eV": 21.1, "50 eV": 28.8, "70 eV": 30.3, "100 eV": 29.4, "200 eV": 23.3, "500 eV": 13.7, "1000 eV": 8.39}, "its_peak": {"eV": 72, "Å²": 30.3}, "BEB_rate_coefficient_for_Maxwellian_electrons_m³_per_s": {"kT = 2 eV": {"value": 2.1e-15, "with_the_methods'_highest_and_lowest_ionisation_energies": [2.1e-15, 2.2e-15]}, "kT = 3 eV": {"value": 1e-14, "with_the_methods'_highest_and_lowest_ionisation_energies": [1e-14, 1e-14]}, "kT = 5 eV": {"value": 4.9e-14, "with_the_methods'_highest_and_lowest_ionisation_energies": [4.9e-14, 5e-14]}, "kT = 10 eV": {"value": 2.2e-13, "with_the_methods'_highest_and_lowest_ionisation_energies": [2.2e-13, 2.2e-13]}}, "on_G₀W₀'s_levels": {"G₀W₀_levels_[binding_eV,kinetic_eV,electrons,make-up]": [[6.0, 35.9, 1, "41% C 2p, 31% Ga 4s"], [7.6, 33.7, 1, "76% C 2p"], [7.9, 33.9, 2, "78% C 2p"], [8.1, 31.3, 1, "66% C 2p"], [10.0, 29.8, 1, "66% C 2p"], [10.8, 31.5, 1, "72% C 2p"], [11.6, 39.2, 4, "82% C 2p"], [12.4, 40.3, 4, "87% C 2p"], [12.8, 27.6, 1, "57% C 2p, 29% H 1s"], [13.2, 28.9, 3, "58% C 2p, 35% H 1s"], [13.5, 27.4, 4, "58% C 2p, 37% H 1s"], [13.8, 28.0, 6, "61% C 2p, 35% H 1s"], [14.1, 26.6, 2, "61% C 2p, 36% H 1s"], [14.5, 25.2, 4, "65% C 2p, 30% H 1s"], [14.6, 31.5, 4, "65% C 2p, 25% H 1s"], [15.2, 32.4, 2, "76% C 2p"], [15.4, 23.7, 2, "74% C 2p"], [16.7, 34.5, 4, "70% C 2p"], [19.8, 44.9, 4, "41% C 2s, 34% C 2p"], [21.3, 44.4, 1, "48% C 2s, 38% H 1s"], [21.6, 48.9, 1, "49% C 2s, 37% H 1s"], [22.5, 46.9, 2, "38% C 2s, 31% C 2p"], [22.9, 39.0, 4, "53% C 2s, 29% H 1s"], [24.4, 264.1, 3, "71% Ga 3d"], [24.5, 120.7, 1, "43% C 2s, 27% Ga 3d"], [24.6, 138.3, 3, "40% C 2s, 33% Ga 3d"], [24.6, 294.4, 2, "81% Ga 3d"], [24.8, 337.5, 5, "95% Ga 3d"], [26.8, 41.1, 2, "66% C 2s, 22% C 2p"], [104.3, 165.6, 6, "100% Ga 3p", "DFT's"], [155.1, 87.9, 2, "99% Ga 3s", "DFT's"], [279.4, 435.5, 22, "99% C 1s", "DFT's"]], "BEB_cross_section_Å²": {"8 eV": 0.483, "10 eV": 1.78, "12 eV": 3.21, "15 eV": 6.66, "20 eV": 14.3, "30 eV": 24.9, "50 eV": 32.9, "70 eV": 34.3, "100 eV": 33.0, "200 eV": 26.0, "500 eV": 15.3, "1000 eV": 9.35}, "its_peak": {"eV": 70, "Å²": 34.3}, "BEB_rate_coefficient_for_Maxwellian_electrons_m³_per_s": {"kT = 2 eV": 2.2e-15, "kT = 3 eV": 1.2e-14, "kT = 5 eV": 5.8e-14, "kT = 10 eV": 2.6e-13}, "agreement": "Its first level, at 6.02 eV, is 2% above ωB97M-V's vertical ionisation energy. Its peak is 13% above that on Hartree–Fock's levels, and its rate at kT = 3 eV is 13% above theirs."}, "in_ωB97M-V": {"dipole_moment_D": 0.78, "mean_polarisability_Å³": 25.2}, "atoms_in_ωB97X-D3(BJ)_Å": "Ga 0.000 0.000 0.000; C 0.718 1.699 2.911; C -0.247 1.563 1.767; C -1.457 0.808 1.773; C -1.947 -0.073 2.884; C -2.081 0.974 0.498; C -3.402 0.387 0.083; C -1.301 1.906 -0.261; C -1.639 2.421 -1.632; C -0.164 2.262 0.517; C 0.918 3.229 0.126; H 0.415 2.514 3.590; H 1.735 1.927 2.558; H 0.773 0.776 3.507; H -2.653 0.462 3.541; H -2.468 -0.960 2.493; H -1.116 -0.429 3.512; H -4.239 1.034 0.400; H -3.563 -0.604 0.533; H -3.472 0.273 -1.009; H -2.300 3.302 -1.575; H -2.158 1.660 -2.234; H -0.737 2.719 -2.186; H 1.907 2.901 0.483; H 0.982 3.343 -0.966; H 0.731 4.229 0.551; C 1.003 0.122 -1.780; H 0.269 0.261 -2.589; H 1.686 0.985 -1.751; H 1.575 -0.800 -1.954", "run_times": ["ωB97X-D3(BJ) relaxations of a neutral species, with its vibrations, and its single points in four functionals and with spin–orbit coupling, and its ions at that structure, its Hartree–Fock orbitals and its dipole in small fields, in PySCF (30 atoms): 2,416 s on 16 vCPUs (AMD EPYC).", "ωB97X-D3(BJ) single points of a neutral and its cation, with the neutral's Hartree–Fock orbitals and G0W0 levels, in PySCF (30 atoms): 1,244 s on 16 vCPUs (AMD EPYC)."]}